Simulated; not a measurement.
{"formula": "CaSc2Se4", "space_group": "Cmcm", "property": "Bader charges", "method": {"name": "r²SCAN, with Bader's analysis of the density", "program": "our DFT code", "known_error": "In our tests on over 100 crystals, our DFT code's and VASP's mean charges of an element differed by 0.01 e in the median, and by about 0.3 e at most, in perchlorates, where our DFT code's match a calculation with all the electrons."}, "notes": ["A Bader charge is not an oxidation state: in a salt it's usually smaller, and in an alloy it also counts how the atoms share the space.", "Our own script averages the atoms' charges, and gives any maximum of the density on a bond between two like atoms of a non-metal or metalloid to those atoms."], "caution": "The crystal's structure or ground state is in some doubt; see the notes after the results.", "structure": {"cell": {"a": 3.895, "b": 12.786, "c": 13.386}, "sites": [["Ca", "4c", 0, 0.1127, 0.25], ["Sc", "8f", 0, 0.3657, 0.0688], ["Se", "4a", 0, 0, 0], ["Se", "4c", 0, 0.4468, 0.25], ["Se", "8f", 0, 0.2714, 0.6144]], "relaxed_in": "r²SCAN", "starting_structure": "a calculated one from the Alexandria database"}, "values": {"mean_charges_e": {"Ca": 1.52, "Sc": 1.82, "Se": -1.29}, "mean_basin_volumes_Å3": {"Ca": 14.1, "Sc": 10.8, "Se": 32.7}}, "ground_state": {"method": "r²SCAN", "program": "our DFT code", "energy_above_hull_meV_per_atom": 26, "magnetic_order": "none"}, "notes_on_the_results": {"notes": ["The remaining notes are on the crystal's structure and ground state.", "Another structure of this formula, one built by analogy with a form of CaSc₂S₄, in space group Pnma, lies 12 meV per atom below the crystal.", "At its size, the gap in r²SCAN is typically 20 to 40% too narrow, by our tests, and can be under half the real one."]}, "run_times": {"this_property": ["Our DFT code, r²SCAN single point with Bader charges (14 atoms, 180 k-points): 48 s on 4 vCPUs (AMD EPYC)."]}}